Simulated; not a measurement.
{"formula": "ScMgPt2", "space_group": "P4/mmm", "property": "plasma frequency and Fermi velocity", "method": {"name": "r²SCAN", "program": "The DFT code and BoltzTraP2 26.3.1", "known_error": "In our tests on 28 metals, its plasma frequencies missed the measured ones by 13% in the median and were mostly too high, most of all in the magnets Fe and FeSn, at 1.7 and 2.6 times the measured."}, "notes": ["BoltzTraP2 interpolated the bands from 702 irreducible k-points. The sums over the Fermi surface are at 300 K, without spin–orbit coupling. The plasma frequency is Drude's, unscreened. All electrons are taken to have one mean free path λ, which isn't calculated. Correlations that make electrons heavier are left out."], "structure": {"cell": {"a": 3.338, "c": 5.963}, "sites": [["Sc", "1a", 0, 0, 0], ["Mg", "1b", 0, 0, 0.5], ["Pt", "2h", 0.5, 0.5, 0.2544]], "relaxed_in": "r²SCAN", "starting_structure": "a calculated one from the Open Quantum Materials Database"}, "values": {"plasma_frequency_eV": 5.74, "rms_fermi_velocity_1e5_m_per_s": 8.22, "resistivity_times_mean_free_path_1e-16_ohm_m2": 13.2, "lowest_plasma_frequency_eV": 2.21, "highest_plasma_frequency_eV": 6.85, "resistivity_times_mean_free_path_along_best_axis_1e-16_ohm_m2": 9.43, "resistivity_times_mean_free_path_along_worst_axis_1e-16_ohm_m2": 68.3}, "ground_state": {"method": "r²SCAN", "program": "dft", "energy_above_hull_meV_per_atom": 0, "magnetic_order": "none"}, "notes_on_the_results": {"notes": ["The plasma frequency is 6.85 eV in the ab plane and 2.21 along c, with a root mean square of 5.74. On their own k-mesh, these sums have 0.31 states per eV and atom at the Fermi level.", "The resistivity times λ is 9.43 × 10⁻¹⁶ Ω m² in the ab plane and 68.3 along c, with a harmonic mean of 13.2."]}, "run_times": {"this_property": ["r²SCAN single point with band energies, 5 runs (4 atoms, 648 k-points): from 10 s (bands at 320 k-points) to 15 s (bands at 702 k-points) on 4 vCPUs (AMD EPYC), summing to 62 s.", "BoltzTraP2, band interpolation and Boltzmann transport, 3 runs (4 atoms): from 8 s (3 bands, 126 irreducible k-points) to 11 s (4 bands, 702 irreducible k-points) on 4 vCPUs (AMD EPYC), summing to 28 s.", "Together these used 6.0 vCPU-minutes."]}}